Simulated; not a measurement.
{"formula": "CuC5NH5Cl3", "space_group": "P-1", "property": "effective masses", "method": {"name": "r²SCAN+rVV10 without spin–orbit coupling or phonons, as the bare bands' conductivity masses, averaged over each edge's carriers at 300 K", "program": "The DFT code and BoltzTraP2 26.3.1"}, "notes": ["A carrier's mass is the harmonic mean over directions.", "The distance to the next band is the least at one k-point, among the states within 0.1 eV of the edge.", "The moments are held in their order, which a real crystal may have lost at 300 K. Another order, even of nearly the same energy, can halve or double a heavy mass.", "Values are capped at 50 mₑ. A heavier mass is only rough, and the interpolation's noise can make it far too light.", "Coordinates of k are in the reciprocal axes of the conventional cell.", "The remaining notes are on the crystal's structure and ground state.", "r²SCAN binds monovalent Cu in halides too weakly against divalent Cu and the metal, by 0.3 to 0.5 eV for each Cu atom in our tests against measurement. So it makes the real CuCl, CuBr and CuI unstable, and halides with less Cu too stable.", "Without a U, the gap in r²SCAN+rVV10 of a compound with moments on an open d shell can be several times too narrow.", "r²SCAN+rVV10 can choose the wrong magnetic order, or give one to a crystal that really has none."], "caution": "Some of these results are doubtful; see the notes after them.", "structure": {"cell": {"a": 3.804, "b": 9.935, "c": 10.592, "alpha": 114.39, "beta": 95.23, "gamma": 94.19}, "sites": [["N", "2i", 0.1382, 0.3123, 0.1811], ["H", "2i", 0.0453, 0.8666, 0.0082], ["H", "2i", 0.0369, 0.2547, 0.2343], ["H", "2i", 0.2108, 0.2559, 0.8549], ["H", "2i", 0.3313, 0.4932, 0.367], ["H", "2i", 0.4018, 0.3644, 0.7511], ["Cu", "2i", 0.3363, 0.9023, 0.589], ["C", "2i", 0.0997, 0.2442, 0.0413], ["C", "2i", 0.2432, 0.316, 0.9675], ["C", "2i", 0.3141, 0.4488, 0.2544], ["C", "2i", 0.4245, 0.46, 0.0387], ["C", "2i", 0.4596, 0.5257, 0.1852], ["Cl", "2i", 0.0965, 0.2898, 0.473], ["Cl", "2i", 0.2656, 0.8904, 0.3652], ["Cl", "2i", 0.4044, 0.9459, 0.815]], "relaxed_in": "r²SCAN+rVV10", "starting_structure": "a measured one from the Crystallography Open Database"}, "values": {"electron_mass_mₑ": 32, "electron_masses_by_direction_mₑ": {"at 2° from c": 14, "at 3° from the normal to the bc plane": "over 50", "at 6° from the normal to the ac plane": "over 50"}, "electron_density_of_states_mass_mₑ": 17, "effective_density_of_conduction_states_at_300_K_per_cm3": 1.7e+21, "conduction_bottom_at": "zone-boundary point k = (0.5, 0, 0)", "distance_to_the_next_conduction_band_of_its_spin_eV": 0.14, "hole_mass_mₑ": 27, "hole_masses_by_direction_mₑ": {"at 7° from c": 18, "at 6° from the normal to the bc plane": 26, "at 14° from the normal to the ac plane": "over 50"}, "hole_density_of_states_mass_mₑ": 15, "effective_density_of_valence_states_at_300_K_per_cm3": 1.4e+21, "valence_top_at": "zone-boundary point k = (0, 0.5, −0.5)", "distance_to_the_next_valence_band_of_its_spin_eV": 0.14}, "ground_state": {"method": "r²SCAN+rVV10", "program": "dft", "energy_above_hull_meV_per_atom": 156, "magnetic_order": "antiferromagnetic"}, "notes_on_the_results": {"notes": ["Electrons, whose edge lies at the zone-boundary point k = (0.5, 0, 0): 14.1 mₑ at 2° from c, 51 at 3° from the normal to the bc plane and 310 at 6° from the normal to the ac plane, with a harmonic mean of 32.0. Their density-of-states mass, with all bands and valleys, is 16.7 mₑ. At the edge's own wavevector, the next band of its spin lies 0.29 eV higher. Among the states within 0.1 eV of the edge, that vertical distance falls to about 0.14 eV.", "Holes, whose edge lies at the zone-boundary point k = (0, 0.5, −0.5): 18.1 mₑ at 7° from c, 25.5 at 6° from the normal to the bc plane and 54 at 14° from the normal to the ac plane, with a harmonic mean of 26.5. Their density-of-states mass, with all bands and valleys, is 14.9 mₑ. At the edge's own wavevector, the next band of its spin lies 0.17 eV lower. Among the states within 0.1 eV of the edge, that vertical distance falls to about 0.14 eV.", "HSE06 puts the conduction bottom at Γ, so the electrons' masses may differ from these.", "HSE06 puts the valence top at Γ, so the holes' masses may differ from these.", "The gap of these bands, 1.32 eV, is well under HSE06's, 2.71, but HSE06 can overstate the gaps of such compounds, so either may be the nearer."], "on_the_method": {"known_error": "We have no test on magnets or on crystals of molecules or on bands as narrow as its electrons' and holes', whose masses depend strongly on the functional, and whose real carriers often hop as small polarons."}}, "run_times": {"this_property": ["r²SCAN+rVV10 single point with band energies, 5 runs (30 atoms, 144 k-points, spin-polarised): from 66 s (bands at 2 k-points) to 2.0 min (bands at 320 k-points) on 16 vCPUs, summing to 8.4 min.", "BoltzTraP2, band interpolation and Boltzmann transport (30 atoms, 10 bands, 333 irreducible k-points): 7 s on 4 vCPUs (AMD EPYC).", "Together these used 2.3 vCPU-hours."]}}